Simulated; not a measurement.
{"formula": "SrGd2O4", "space_group": "Fd-3m", "property": "altermagnetism and spin splitting", "method": {"name": "r²SCAN", "program": "dft", "known_error": "Its classing of a given order agreed with a second analysis for all 137 antiferromagnets in our tests, and r²SCAN overstated the largest splitting by 40% in the one metal that we set against photoemission (Yang et al., arXiv:2405.12575)."}, "notes": ["A mean splitting is over a k-mesh with points where symmetry allows no splitting, which in our tests made it typically 5% too low, and can hide most of a small one.", "The search can miss an order that alternates from cell to cell, which would be no altermagnet. In our tests on 166 altermagnets that such a search had put below all other sorts of order, a missed one cut that lead by over 25% in a quarter of them, and lay below the altermagnet in two.", "The remaining notes are on the crystal's structure and ground state.", "The gap in r²SCAN is typically 20 to 30% too narrow, by our tests.", "r²SCAN can choose the wrong magnetic order, or give one to a crystal that really has none."], "structure": {"origin_choice": 2, "cell": {"a": 9.913}, "sites": [["Sr", "8a", 0.125, 0.125, 0.125], ["Gd", "16d", 0.5, 0.5, 0.5], ["O", "32e", 0.2661, 0.2661, 0.2661]], "relaxed_in": "r²SCAN", "starting_structure": "a guess, made by putting other elements into a known structure and scaling its cell"}, "values": {"is_altermagnet": true, "largest_spin_moment_within_a_sphere_μB": 6.86, "wave_type": "d", "mean_splitting_in_the_top_1_eV_of_filled_states_eV": 0.037, "mean_splitting_in_the_bottom_1_eV_of_empty_states_eV": 0.038, "largest_splitting_in_those_filled_states_eV": 0.293, "is_clearly_below_other_sorts_of_order": false, "best_other_order_less_best_altermagnet_meV_per_magnetic_atom": 0.0}, "measured": ["Measured on SrGd2O4 (Pnma): ordered moment 6.8 μB (for Gd, 1.6 K, powder neutron diffraction)."], "ground_state": {"method": "r²SCAN", "program": "dft", "energy_above_hull_meV_per_atom": 26, "magnetic_order": "antiferromagnetic"}, "notes_on_the_results": {"notes": ["In the calculated order, spins are opposed in 2/3 of the Gd–Gd pairs at 3.50 Å. The real crystal's pattern can be another.", "It is an altermagnet, of d-wave type. No translation or inversion takes one spin's atoms to the other's, but a fourfold screw rotation does. So the two spins' bands are split, with a sign that changes across two surfaces through Γ. Of the orders that were searched, the best that isn't an altermagnet lies within 0.5 meV per Gd of it, which is too close to rank. That compares the best order of each sort on the structure and k-points of the search's rougher runs, and so leaves out what each gains by relaxing.", "The splittings leave out spin–orbit coupling, and are between each band and the same band of the other spin at its k-point. The largest splitting found in the top 1 eV of the filled states is 0.29 eV, between −0.38 and −0.09 eV from the valence top, at a point near k = (0.67, 0.67, 0). Bands are paired in order of energy, which understates a splitting where they cross. Here k is in the reciprocal axes of the conventional cell.", "The remaining notes are on the crystal's structure and ground state.", "The crystal lies 26 meV per atom above another structure of this formula, a measured one (COD 1532402) in space group Pnma."]}}